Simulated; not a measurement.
{"formula": "AgInS2", "space_group": "I-42d", "property": "point defect", "of": {"defect": "Sn on In's site"}, "method": {"name": "HSE06 supercell at one k-point, with the atoms relaxed from where r²SCAN left them after a search in PBEsol, and corrected for its size, with r²SCAN's changes of energy in a larger supercell of 96 atoms", "program": "VASP 6.6.1, with our DFT code for the band gap and the permittivities, and pydefect 0.10.1 for the correction", "known_error": "Twenty donors' levels were 0.13 eV from measured ones on average, but the eight deeper than 0.1 eV were 0.3 off and the worst 1.2; those tests had no larger supercell and no relaxation in the hybrid."}, "notes": ["Charges from +1 to −1 were calculated, in a supercell of 48 atoms whose images lie 10.9 Å apart. There, at one mean-value k-point, away from Γ, VASP relaxed eight defect structures with PBEsol, and then, with r²SCAN, the best at each charge that the defect held. A relaxation stops, often at its first step in the second functional, once it is predicted to gain under 4 meV more in the first or 8 meV in the second, and that gain is counted. One that runs out of steps may have up to 50 meV left. The size correction (after Kumagai and Oba) uses a static permittivity of 9.5 to 10.1 by axis.", "Only the nearest neighbours are listed, so longer bonds may be left out.", "The remaining notes are on the crystal's structure and ground state.", "r²SCAN puts Cu's and Ag's filled d levels too high, so such a compound's gap is typically 0.6 to 1.1 eV too narrow, and can close."], "caution": "Some of these results are doubtful; see the notes after them.", "values": {"host_band_gap_eV": 1.53, "stable_charges": [1, 0], "further_charges_may_be_stable": true, "transition_levels": [{"charges": "+1/0", "above_valence_band_eV": null, "below_conduction_band_eV": null}]}, "structure": {"cell": {"a": 5.897, "c": 11.328}, "sites": [["Ag", "4a", 0, 0, 0], ["In", "4b", 0, 0, 0.5], ["S", "8d", 0.2618, 0.25, 0.125]], "relaxed_in": "r²SCAN", "starting_structure": "a measured one from the Crystallography Open Database"}, "ground_state": {"method": "r²SCAN", "program": "our DFT code", "energy_above_hull_meV_per_atom": 0, "magnetic_order": "none"}, "notes_on_the_results": {"notes": ["VASP then relaxed the perfect cell and three of the defect's structures in HSE06, on the same lattice. The perfect cell's atoms moved by up to 0.02 Å, which gained 0.03 eV, and the defect's structures were given the same moves beforehand. The valence-band top is the perfect cell's highest level, moved by r²SCAN's step from its k-point to the true top. The gap of 1.53 eV is HSE06's by our DFT code on r²SCAN's structure, plus the 0.06 eV by which relaxing widened it at the cell's k-point.", "With r²SCAN, VASP also relaxed the states that are stable or nearly so in a larger supercell, of 96 atoms whose images lie 13.7 Å apart, and corrected them likewise. That changed their energies by 0.00 eV at +1, 0.00 eV at 0 and 0.00 eV at −1. HSE06 wasn't run in that cell, and its energies at those charges are given the same changes.", "As the Fermi level rises through the gap, the defect's charge goes from +1 to 0. (+1/0) isn't settled: at a charge of 0, the search for a trapped electron found only one that has at most a quarter of its orbital on any one atom, and whose depth this method can't give. It isn't known whether the defect can turn negative.", "Counting from the valence-band top, the study from r²SCAN's energies, in HSE06's gap of 1.47 eV on r²SCAN's structure, has (+1/0) not settled.", "At a charge of +1, it has 4 S at 2.42 Å, where In had 4 S at 2.47 Å.", "At a charge of −1 it can rearrange, but the best such structure that was found misses being stable by 0.41 eV where it comes nearest: it has 4 S at 2.67 to 2.77 Å, where In had 4 S at 2.47 Å, and lies 0.3 Å off the site.", "The defect's own relaxation in HSE06 gained 0.01 eV at +1, 0.00 eV at 0 and 0.01 eV at −1.", "These further numbers aren't settled. By HSE06's own states, at +1, 0 and −1, (+1/0) lies 0.15 eV inside the conduction band."]}, "run_times": {"this_property": ["Our DFT code, r²SCAN single point (8 atoms, 75 k-points): 8 s on 4 vCPUs (Intel Xeon).", "Our DFT code, HSE06 single point with band energies (8 atoms, 75 k-points, bands at 2 k-points): 42 s on 16 vCPUs (AMD EPYC).", "Our DFT code, r²SCAN single point with band energies (8 atoms, 5×5×5 k-mesh, bands at 4 k-points): 10 s on 4 vCPUs (AMD EPYC).", "Our DFT code, r²SCAN DFPT Γ-point phonons, permittivity and Born charges with their ground state (8 atoms, 147 k-points, further k-points of its own for the field's response): 46 s on 16 vCPUs (Intel Xeon).", "pydefect, finite-size charge corrections, 15 runs: 1 to 3 s each on 4 vCPUs, summing to 29 s.", "Its runs, timed or not, include those on the perfect crystal, and the semilocal search for the defect's structures."]}}